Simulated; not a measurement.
{"material": "amorphous InGaZnO₄", "defect": "Nb in place of In", "method": "These results are calculated by density functional theory, in the hybrid HSE06 unless a key names another functional. The film is modelled by 6 periodic cells, with no surface, which were chosen from 8 for a low energy and a wide gap. First the learned potential PET-MAD-S 1.6 quenched them from the melt at about 60 K/ps, with springs to keep hot anions from pairing. r²SCAN then aged each by keeping whichever of over 100 local disturbances lowered it, and r²SCAN+rVV10 relaxed it to zero stress. Plain r²SCAN then relaxed its atoms once more. Each site is a random In atom of a cell. The film only relaxes about the defect, and isn't melted or annealed with it, so an impurity that was there during growth may be bonded otherwise. Our plane-wave PAW DFT code relaxed each charge at fixed volume and spin, first in r²SCAN (500 eV) from distorted starts and from the neighbouring charges' structures, and then in HSE06 (450 eV) from the best of those, at the k-point (¼, ¼, ¼), with Γ too for the band edges. Spin–orbit coupling and zero-point motion are left out. Charged cells have Kumagai and Oba's correction, and vertical levels that of Gake et al., both in our own code, with the film's dielectric constants from perturbation theory in r²SCAN, at Γ in one to three of its cells. A carrier that is trapped away from the defect gets a point charge of its own, even in a neutral cell. Where such a neutral has one pair and no spin, the defect's point charge is shifted by the dipole of the ions' moves. With a distant carrier the correction is rough, and can be off by more than the error stated below.", "known_error": "In our tests, mostly on vacancies, H and main-group guests in oxides and nitrides, a site's thermodynamic level in HSE06 moved by 0.05 eV in VASP at the same structures (root mean square), by 0.2 in a cell four times as large, and by 0.2 with 60% more starts, which moved a mean of six sites by 0.1. Most hardly moved, and a few by 1 eV or more. Those starts moved HSE06's vertical levels by 0.4 eV, and formation energies in both HSE06 and r²SCAN by 0.2, apart from two sites in Si₃N₄. Where we compared them, HSE06's gaps of such cells lay from about 1.5 eV under measured ones (SiO₂ and AlN) to about 1 over (Nb₂O₅), so whether a level near an edge is in a real film's gap isn't settled.", "check_against_measurements": "In HSE06, eleven vertical levels in amorphous oxides were 0.9 eV from measured absorption, photoemission and detrapping energies (root mean square), which misses our bar of 0.6, though an absorption also has the attraction that these leave out. The error in a change was 1.2 eV, against 2.1 for predicting none. HSE06's thermodynamic levels in two silicate glasses failed against redox potentials in melts: under 80% of pairs were in order, and changes were worse than predicting none. A melt compensates each charge and these cells don't, and the errors follow the defect's charge, by about 1 eV for each unit.", "definitions": "A level is the Fermi level at which two relaxed charges are equal in energy, whatever barrier lies between them. A vertical level keeps the atoms of its first charge, and has no attraction between electron and hole. Each method's edges are its own highest filled and lowest empty levels of the same cell with nothing added. They can be tail states, and they and the film's own traps can lie on the miscoordinated atoms that a fast quench leaves. U is the level at which a charge gains an electron less that at which it loses one. It is given only at sites where every carrier is on or beside the defect, and the spin on the Nb changes in both steps with no bond between anions made or broken, so its mean needn't be the difference of the mean levels. A carrier counts as spread if under about half of it lies in a sphere of 15 atoms' volume. So small a cell can't hold a shallow, hydrogen-like state. A state with no unpaired electron is spin-restricted. Each method has its own state of each charge, which is the lowest that it found before any correction, except that one with a spread carrier has to be 0.7 eV lower to count, and one with a carrier trapped elsewhere 0.5 eV. Charges that weren't tried can be lower, as the film itself can trap further carriers. A bond is any contact within 0.45 Å of the covalent radii's sum that no third atom bridges at over 80°. But two cations, or two anions, that have two N or O neighbours in common count as bonded only if they share a filled orbital near the gap. Formation energies have the Fermi level at the method's own valence edge, and exchange atoms with bcc Nb and tetragonal In. They leave out what the glass itself gained, where undoing the defect shows a gain. If the Nb held all the change, its formal valence would be the charge plus 3. An atom's spin or share is that in its Voronoi cell. Where a state lists contacts between the film's cations, two that have an N or O neighbour in common appear only if they share a filled orbital near the gap. A real bond can be missing from that list.", "charges_tried": ["+2", "+1", "0", "−1"], "site": "3 of 6", "place_angstrom": [7.38, 5.16, 6.05], "bonds_of_the_In_that_was_there_in_r2scan": "O at 2.03, O at 2.09, O at 2.10, O at 2.14, O at 2.36 Å", "the_host_cells_atoms_by_number_of_bonds_in_r2scan": {"Ga": {"4": 9, "5": 6}, "In": {"5": 5, "6": 10}, "O": {"3": 24, "4": 36}, "Zn": {"4": 10, "5": 5}}, "structure_before_relaxing_made_from_the_r2scan_host": {"lattice_angstrom": [[11.193, -0.262, -0.136], [-0.263, 10.803, -0.078], [-0.131, -0.079, 10.673]], "positions_angstrom": {"Ga1": [0.13, 7.38, 0.63], "Ga2": [2.57, 9.74, 6.59], "Ga3": [3.86, 1.04, 4.49], "Ga4": [5.54, 6.13, 0.78], "Ga5": [6.96, 1.76, 7.5], "Ga6": [9.32, 9.32, 11.38], "Ga7": [7.17, 3.53, 2.09], "Ga8": [4.3, 9.15, 3.38], "Ga9": [9.48, 0.46, 6.67], "Ga10": [1.56, 3.1, 3.45], "Ga11": [9.74, 8.74, 3.86], "Ga12": [3.21, 8.13, 0.65], "Ga13": [6.94, 7.1, 3.56], "Ga14": [5.36, 2.3, 10.32], "Ga15": [8.97, 8.47, 6.85], "In16": [2.09, 1.77, 6.79], "In17": [7.76, 2.2, 4.61], "In18": [4.68, 3.79, 7.03], "In19": [1.55, 6.71, 3.29], "In20": [4.29, 6.9, 5.77], "In21": [10.52, 3.91, 1.05], "In22": [4.56, 4.21, 3.6], "In23": [0.8, 10.43, 9.0], "In24": [10.08, 5.67, 8.34], "In25": [3.47, 1.12, 1.37], "In26": [1.71, 4.87, 6.41], "In27": [4.36, 10.01, 8.98], "In28": [6.05, 9.75, 5.97], "In29": [10.47, 2.58, 8.89], "O30": [6.67, 5.79, 10.16], "O31": [5.87, 8.57, 9.52], "O32": [6.16, 5.68, 4.44], "O33": [0.9, 1.2, 2.87], "O34": [2.98, 0.22, 8.07], "O35": [9.38, 7.53, 10.98], "O36": [10.04, 7.03, 6.79], "O37": [8.85, 4.21, 4.88], "O38": [2.71, 8.86, 9.72], "O39": [5.22, -0.16, 4.45], "O40": [5.42, 5.82, 7.2], "O41": [2.51, 4.77, 2.8], "O42": [8.6, 4.72, 1.95], "O43": [3.66, 4.84, 5.39], "O44": [9.15, 9.92, 8.02], "O45": [8.77, 7.16, 3.83], "O46": [5.62, 4.69, 1.85], "O47": [3.22, 7.77, 4.12], "O48": [0.42, 6.83, 9.6], "O49": [-0.2, 3.56, 3.12], "O50": [3.35, 2.34, 3.22], "O51": [8.77, 1.85, 7.92], "O52": [-0.13, 6.12, 1.99], "O53": [9.45, 4.27, 9.84], "O54": [0.45, 5.91, 4.91], "O55": [8.03, 5.49, 7.95], "O56": [7.86, 10.2, 0.2], "O57": [9.86, 1.55, 5.19], "O58": [4.2, 8.91, 6.79], "O59": [9.37, 9.59, 5.44], "O60": [5.9, 2.95, 8.68], "O61": [3.92, 3.08, 0.32], "O62": [7.15, 2.77, 0.35], "O63": [11.04, 4.04, 7.35], "O64": [5.83, 8.32, 4.36], "O65": [7.58, 0.6, 5.98], "O66": [0.3, 1.29, 7.91], "O67": [6.65, 3.17, 6.26], "O68": [9.58, 9.92, 2.47], "O69": [3.78, 6.37, 0.36], "O70": [10.19, 1.86, 0.18], "O71": [6.25, 0.13, 8.1], "O72": [2.97, 10.47, 2.74], "O73": [1.63, 8.0, 1.54], "O74": [8.46, 1.89, 2.61], "O75": [1.28, 3.08, 5.32], "O76": [-0.26, 9.97, 10.75], "O77": [1.03, 9.05, 7.35], "O78": [1.89, 1.07, 10.51], "O79": [2.33, 6.77, 6.89], "O80": [4.07, 2.02, 6.03], "O81": [2.71, 3.54, 7.93], "O82": [0.37, 8.59, 4.12], "O83": [4.63, 8.82, 1.57], "O84": [7.16, 8.22, 7.02], "O85": [6.14, 2.79, 3.45], "O86": [6.78, 7.31, 1.72], "O87": [5.08, 0.62, 0.07], "O88": [1.14, 3.99, 0.0], "O89": [2.34, 0.1, 5.33], "Zn90": [9.83, 5.36, 3.58], "Zn91": [2.28, 2.82, 9.67], "Zn92": [7.39, 9.79, 8.87], "Zn93": [10.49, 3.36, 5.53], "Zn94": [0.44, 1.03, 1.0], "Zn95": [2.74, 4.76, 0.84], "Zn96": [8.29, 6.26, 0.84], "Zn97": [6.44, 6.92, 8.48], "Zn98": [6.34, 9.05, 0.74], "Zn99": [7.48, 4.16, 9.4], "Zn100": [1.2, 10.24, 3.52], "Zn101": [8.39, 1.27, 0.77], "Zn102": [10.22, 1.29, 3.25], "Zn103": [0.48, 7.66, 5.94], "Zn104": [1.86, 7.53, 8.55], "Nb105": [7.38, 5.16, 6.05]}}, "gap_in_hse06_ev": 2.7, "gap_in_r2scan_ev": 1.5, "levels": [{"charges": "+2/+1", "above_valence_edge_in_hse06_ev": null, "below_conduction_edge_in_hse06_ev": null, "notes_on_hse06": ["Here there is no value, as a carrier is spread over the cell at charge +1."]}, {"charges": "+1/0", "above_valence_edge_in_hse06_ev": null, "below_conduction_edge_in_hse06_ev": null, "notes_on_hse06": ["Here there is no value, as a carrier is spread over the cell at charge +1."]}, {"charges": "0/−1", "above_valence_edge_in_hse06_ev": null, "below_conduction_edge_in_hse06_ev": null, "notes_on_hse06": ["Here there is no value, as a carrier is spread over the cell at charge −1."]}, {"charges": "+2/0", "above_valence_edge_in_hse06_ev": 3.29, "below_conduction_edge_in_hse06_ev": -0.58, "notes_on_hse06": ["Here it lies above the conduction edge, so charge 0 is at best metastable.", "Here a carrier lies mainly on the film's atoms beyond the defect's first neighbours at charge 0, in a trap that the film has anyway or that the defect made."]}], "states_in_hse06": [{"charge": "+2", "unpaired_electrons": 0, "lowest_of_the_charges_tried_at_fermi_levels": "throughout the gap", "formation_energy_in_r2scan_ev": -6.48, "correction_included_in_hse06_ev": 0.63, "bonds_of_the_added_Nb": "O at 1.83, O at 1.85, O at 1.87, O at 1.90, O at 2.42 Å", "unpaired_electrons_tried_in_either_method": [0], "starts": {"HSE06": 1, "r²SCAN": 7}, "largest_force_ev_per_angstrom": 0.034, "relaxed_positions_of_atoms_that_moved_over_0.15_angstrom": {"In17": [7.07, 1.3, 4.17], "In22": [4.39, 4.17, 3.51], "In28": [6.05, 9.63, 6.06], "O32": [6.47, 5.77, 4.63], "O37": [8.95, 4.46, 5.12], "O39": [5.38, -0.01, 4.37], "O45": [8.86, 7.16, 3.66], "O46": [5.64, 4.81, 1.98], "O55": [8.03, 5.32, 7.72], "O57": [10.0, 1.39, 5.22], "O59": [9.16, 9.5, 5.38], "O64": [5.93, 8.43, 4.29], "O66": [0.49, 1.38, 8.12], "O72": [3.04, 10.49, 2.88], "O74": [8.3, 1.73, 2.62], "Zn93": [10.41, 3.19, 5.59], "Nb105": [7.41, 4.87, 6.01]}}, {"charge": "+1", "unpaired_electrons": 1, "carriers": "some spread over the cell", "bonds_of_the_added_Nb": "O at 1.83, O at 1.86, O at 1.87, O at 1.90, O at 2.39 Å", "atoms_with_most_spin": [{"atom": "In25", "spin": 0.03, "from_the_added_atom_angstrom": 7.1, "bonds": "O at 2.09, O at 2.11, O at 2.11, O at 2.19, O at 2.33 Å"}], "unpaired_electrons_tried_in_either_method": [1], "starts": {"HSE06": 4, "r²SCAN": 9}, "largest_force_ev_per_angstrom": 0.009, "relaxed_positions_of_atoms_that_moved_over_0.15_angstrom": {"In17": [7.19, 1.36, 4.26], "In22": [4.42, 4.17, 3.52], "O32": [6.46, 5.78, 4.63], "O37": [8.94, 4.53, 5.1], "O39": [5.43, 0.02, 4.37], "O45": [8.86, 7.22, 3.72], "O46": [5.65, 4.78, 1.97], "O55": [8.03, 5.32, 7.72], "O64": [5.95, 8.45, 4.28], "O72": [3.07, 10.5, 2.86], "O74": [8.31, 1.78, 2.6], "O85": [6.13, 2.92, 3.54], "Nb105": [7.4, 4.89, 6.01]}}, {"charge": "0", "unpaired_electrons": 0, "carriers": "some trapped elsewhere in the film", "correction_included_in_hse06_ev": 0.33, "bonds_of_the_added_Nb": "O at 1.80, O at 1.86, O at 1.86, O at 1.96, O at 2.32 Å", "shortest_new_or_shortened_unbridged_contacts_between_the_films_cations": ["In29–Zn91 at 2.68 Å"], "trapped_pairs": [{"what": "a pair of electrons", "mainly_on": [{"atom": "In29", "share": 0.25, "from_the_added_atom_angstrom": 4.9, "bonds": "O at 2.09, O at 2.30, O at 2.33, O at 2.39, Zn at 2.68 Å"}, {"atom": "Zn91", "share": 0.14, "from_the_added_atom_angstrom": 6.8, "bonds": "O at 2.03, O at 2.06, O at 2.06, O at 2.26, In at 2.68 Å"}]}], "other_minima": [{"uncorrected_energy_over_this_in_hse06_ev": -0.08, "unpaired_electrons": 0, "carriers": "some spread over the cell"}, {"uncorrected_energy_over_this_in_hse06_ev": 0.47, "unpaired_electrons": 2, "carriers": "some away from the defect"}], "unpaired_electrons_tried_in_either_method": [0, 2], "starts": {"HSE06": 5, "r²SCAN": 12}, "largest_force_ev_per_angstrom": 0.024, "relaxed_positions_of_atoms_that_moved_over_0.15_angstrom": {"Ga10": [1.44, 3.17, 3.21], "In17": [7.29, 1.46, 4.39], "In18": [4.55, 3.74, 7.14], "In19": [1.61, 6.85, 3.31], "In20": [4.2, 6.84, 5.87], "In24": [10.13, 5.53, 8.31], "In27": [4.3, 10.1, 9.1], "In29": [10.63, 2.45, 8.77], "O32": [6.32, 5.83, 4.64], "O36": [10.04, 7.07, 6.97], "O37": [8.83, 4.61, 5.08], "O39": [5.43, 0.06, 4.38], "O41": [2.58, 4.95, 2.97], "O47": [3.36, 7.83, 4.15], "O48": [0.5, 6.64, 9.65], "O49": [-0.43, 3.64, 3.33], "O53": [9.33, 4.67, 10.06], "O54": [0.49, 6.06, 4.89], "O55": [8.04, 5.22, 7.73], "O57": [9.57, 1.53, 5.1], "O61": [3.84, 3.17, 0.18], "O63": [10.95, 4.04, 7.1], "O64": [6.03, 8.54, 4.18], "O65": [7.52, 0.47, 6.13], "O66": [0.2, 1.02, 7.55], "O70": [10.01, 1.96, 0.3], "O74": [8.23, 1.78, 2.59], "O76": [-0.35, 10.16, 10.65], "O79": [2.38, 6.63, 6.98], "O84": [7.11, 8.07, 6.99], "O85": [6.16, 2.97, 3.63], "O88": [1.31, 3.49, 1.16], "Zn91": [1.97, 2.89, 9.78], "Zn93": [10.41, 3.25, 5.29], "Zn94": [0.43, 1.23, 0.9], "Zn95": [2.87, 4.72, 1.04], "Zn96": [8.38, 6.19, 0.71], "Zn97": [6.27, 6.95, 8.48], "Nb105": [7.33, 4.89, 6.04]}}, {"charge": "−1", "unpaired_electrons": 1, "carriers": "some spread over the cell", "bonds_of_the_added_Nb": "O at 1.81, O at 1.86, O at 1.86, O at 1.96, O at 2.31 Å", "shortest_new_or_shortened_unbridged_contacts_between_the_films_cations": ["In29–Zn91 at 2.65 Å"], "atoms_with_most_spin": [{"atom": "In29", "spin": 0.04, "from_the_added_atom_angstrom": 4.9, "bonds": "O at 2.10, O at 2.30, O at 2.34, O at 2.43, Zn at 2.65 Å"}], "other_minima": [{"uncorrected_energy_over_this_in_hse06_ev": 0.18, "unpaired_electrons": 1}], "unpaired_electrons_tried_in_either_method": [1, 3], "starts": {"HSE06": 2, "r²SCAN": 13}, "largest_force_ev_per_angstrom": 0.025, "relaxed_positions_of_atoms_that_moved_over_0.15_angstrom": {"Ga10": [1.44, 3.17, 3.21], "In17": [7.28, 1.45, 4.39], "In18": [4.55, 3.74, 7.15], "In19": [1.63, 6.86, 3.32], "In20": [4.2, 6.85, 5.89], "In24": [10.14, 5.53, 8.32], "In28": [6.04, 9.61, 6.02], "In29": [10.65, 2.45, 8.77], "O32": [6.34, 5.82, 4.63], "O36": [10.06, 7.07, 6.97], "O37": [8.84, 4.61, 5.08], "O39": [5.43, 0.07, 4.38], "O41": [2.58, 4.96, 2.97], "O47": [3.37, 7.84, 4.16], "O48": [0.5, 6.63, 9.65], "O49": [-0.42, 3.65, 3.33], "O53": [9.33, 4.68, 10.06], "O54": [0.5, 6.06, 4.89], "O55": [8.05, 5.21, 7.73], "O57": [9.58, 1.53, 5.1], "O61": [3.84, 3.18, 0.17], "O63": [10.95, 4.04, 7.09], "O64": [6.06, 8.56, 4.16], "O65": [7.53, 0.46, 6.13], "O66": [0.2, 1.01, 7.55], "O70": [10.01, 1.96, 0.33], "O72": [3.07, 10.55, 2.82], "O74": [8.23, 1.79, 2.6], "O76": [-0.35, 10.16, 10.67], "O79": [2.39, 6.62, 7.0], "O84": [7.13, 8.05, 6.99], "O85": [6.16, 2.97, 3.63], "O88": [1.32, 3.49, 1.17], "Zn91": [1.96, 2.89, 9.78], "Zn93": [10.41, 3.25, 5.29], "Zn94": [0.43, 1.23, 0.91], "Zn95": [2.87, 4.73, 1.04], "Zn96": [8.38, 6.19, 0.71], "Zn97": [6.28, 6.95, 8.48], "Nb105": [7.34, 4.88, 6.04]}}]}